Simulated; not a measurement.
{"formula": "BaV2TeO8", "space_group": "P2_1/c", "property": "point defect", "of": {"defect": "V on Te's site"}, "method": {"name": "r²SCAN supercell at one k-point, searched from several starting structures in PBEsol, relaxed in VASP, given its energies by single points in our DFT code, corrected for its size, and set against HSE06's band edges", "program": "VASP 6.6.1 for the supercells' structures, with our DFT code for their energies, our DFT code for the band edges and the permittivity, and pydefect 0.10.1 for the correction", "known_error": "This sort of defect wasn't checked systematically, but donors' levels deeper than 0.1 eV were 0.4 eV from measured ones on average, and anion vacancies' 0.6 eV; formation energies were 0.5 eV off for Schottky and Frenkel pairs, nearly all in halides, and a like calculation of neutral oxygen vacancies was 0.8 eV off. All those tests but the oxygen vacancies' had VASP's energies for the supercells, and not our DFT code's. The cells weren't relaxed again in our DFT code, which would usually change the energies only slightly. A capture's relaxation and emission peak are more sensitive to that."}, "notes": ["Charges from +1 to −1 were calculated, in a supercell of 96 atoms whose images lie 11.2 Å apart. There, at one mean-value k-point, away from Γ, VASP relaxed twelve defect structures with PBEsol, and then, with r²SCAN, the best at each charge that the defect held. A relaxation stops, often at its first step in the second functional, once it is predicted to gain under 4 meV more in the first or 8 meV in the second, and that gain is counted. One that runs out of steps may have up to 50 meV left. The size correction (after Kumagai and Oba) uses a static permittivity of 8 to 21 by axis.", "Where V has a partly filled d or f shell, its levels are less sure, since r²SCAN misplaces such a shell.", "Only the nearest neighbours are listed, so longer bonds may be left out. In such a compound of V, HSE06's gap may be too wide as well as too narrow, and the levels' depths err with it. The edges' error also passes into the formation energies of charged states, and of those with a shallow or localised carrier.", "The remaining notes are on the crystal's structure and ground state.", "In our tests on thirteen oxides of pentavalent V, the gap in r²SCAN was from 13% narrower than the measured one to 30% wider, and more often wider."], "structure": {"cell": {"a": 9.675, "b": 5.625, "c": 14.302, "beta": 111.8}, "sites": [["Ba", "4e", 0.2533, 0.1867, 0.161], ["V", "4e", 0.0185, 0.1508, 0.3649], ["V", "4e", 0.494, 0.1595, 0.4124], ["Te", "4e", 0.2161, 0.6666, 0.4079], ["O", "4e", 0.0674, 0.1277, 0.2662], ["O", "4e", 0.0749, 0.6202, 0.937], ["O", "4e", 0.1043, 0.0994, 0.941], ["O", "4e", 0.1638, 0.6712, 0.1733], ["O", "4e", 0.3457, 0.6126, 0.5439], ["O", "4e", 0.3626, 0.1372, 0.8595], ["O", "4e", 0.3737, 0.543, 0.9543], ["O", "4e", 0.487, -0.0103, 0.6807]], "relaxed_in": "r²SCAN", "starting_structure": "a measured one from the Crystallography Open Database"}, "values": {"host_band_gap_eV": 3.88, "stable_charges": [1, 0, -1], "transition_levels": [{"charges": "+1/0", "above_valence_band_eV": 1.75, "below_conduction_band_eV": 2.13}, {"charges": "0/-1", "above_valence_band_eV": 2.47, "below_conduction_band_eV": 1.41}], "formation_energy_with_fermi_level_at_valence_band_top_eV": {"+1": -0.83, "0": 0.92, "-1": 3.39}, "formation_energy_with_fermi_level_in_mid_gap_eV": 0.92, "growth_for_these_energies": {"favours_the_defect": "most", "chemical_potentials_from_elements_at_0_K_eV": {"V": -5.14, "Te": -0.33}, "in_equilibrium_with": ["solid BaV₂O₆ from the Materials Project", "solid Ba₂V₄Te₃O₁₈", "solid BaV₃O₈ from the Materials Project"]}, "opposite_growth": {"chemical_potentials_from_elements_at_0_K_eV": {"V": -6.05, "Te": -1.07}, "in_equilibrium_with": ["solid BaV₂O₆ from the Materials Project", "solid Ba₂V₄Te₃O₁₈", "solid Ba₂V₂TeO₁₀ (structure by analogy)"], "adds_to_formation_energy_eV": 0.17}, "unpaired_electrons": {"+1": 0, "0": 1, "-1": 2}, "capture_of_a_carrier": {"charge_before": 1, "captures": "electron", "zero_phonon_line_eV": 2.13, "relaxation_energy_eV": 0.78, "mean_phonon_energy_meV": 77, "huang_rhys_factor": 10.0, "classical_barrier_to_nonradiative_capture_eV": 0.59, "emission_peak_if_radiative_eV": 1.36, "emission_width_at_300_K_eV": 0.61}}, "ground_state": {"method": "r²SCAN", "program": "our DFT code", "energy_above_hull_meV_per_atom": 3, "magnetic_order": "none"}, "notes_on_the_results": {"notes": ["Aligned by the mean electrostatic potential, HSE06's valence-band top lies 0.50 eV below r²SCAN's, and its conduction-band bottom 0.56 eV above r²SCAN's, whose gap is 2.82 eV with the supercell's settings. These values leave out spin–orbit coupling, which hardly changes the ground state's gap. Unless it is said below, a deep level stays put while those edges move, so its depth changes by that edge's shift.", "The formation energies and levels are from single points in our DFT code with r²SCAN, at the same k-point, on the structures that VASP relaxed: the perfect cell's and the defect's at charges of +1, 0 and −1. The elements' energies are our DFT code's too, as the chemical potentials are. The structures, the spins, the orbitals that decide which states count and the relaxation that follows a capture are VASP's. So are r²SCAN's own gap and band edges above, and the energy by which the perfect crystal traps a carrier, which therefore compares only roughly with the energies here.", "At a charge of +1, it has 5 O at 1.70 to 1.93 Å, where Te had 4 O at 1.91 to 2.16 Å, and lies 0.6 Å off the site. At a charge of 0, with one unpaired electron and 75% of the atoms' spin on one V, it has 5 O at 1.76 to 1.99 Å, where Te had 4 O at 1.91 to 2.16 Å, and lies 0.5 Å off the site. At a charge of −1, with two unpaired electrons and 82% of the atoms' spin on two V, it has 5 O at 1.81 to 2.04 Å, where Te had 4 O at 1.91 to 2.16 Å, and lies 0.5 Å off the site.", "These energies put the crystal 3 meV per atom above its competing phases of other formulas, which is within the functional's error, so it is taken as level with them, which narrows the chemical potentials' range or fixes them.", "At a charge of +1 the defect can capture an electron from the conduction-band bottom, which frees 2.13 eV. The atoms then move, by 2.8 amu^½ Å in mass-weighted distance, and give 0.78 eV to phonons, so the emission peaks at 1.36 eV. Of that relaxation, 0.29 eV is the correction for the cell's size, mostly for the ions' polarisation beyond it. The motion and its forces are only those within the cell. By the forces that set off that motion, the phonons' mean energy is 77 meV, and so the Huang–Rhys factor is 10. That makes the band 0.58 eV wide at half its height in the cold, and 0.61 eV at 300 K. The two states' parabolas cross 0.59 eV up, which is the classical barrier to capture without light. Any error in HSE06's gap passes into these energies. Stiff modes rule the phonons' mean energy, so the Huang–Rhys factor is a lower bound. This isn't the light of a transition within V's own d or f shells, which wasn't calculated. The electron is taken from its band's edge, though by this method it first traps itself in this crystal, by 1.21 eV, which would lower the zero-phonon line by as much. In our tests in GaN, this method's emission peaks were 0.15 to 0.9 eV too low.", "O₂ is taken as no richer than at 1000 K and 1 bar, and all else is at 0 K. With the Fermi level less than 0.83 eV above the valence-band top, or less than 0.49 eV below the conduction-band bottom, its energy is below zero, so it would form until it had pushed the Fermi level back."]}, "run_times": {"this_property": ["Our DFT code, r²SCAN single point (48 atoms, 12 k-points): 24 s on 4 vCPUs (AMD EPYC).", "Our DFT code, HSE06 single point with band energies (48 atoms, 12 k-points, bands at 1 k-point): 4.2 min on 32 vCPUs (AMD EPYC).", "Our DFT code, r²SCAN single point with band energies (48 atoms, 30 k-points, bands at 4 k-points): 15 s on 16 vCPUs (AMD EPYC).", "Our DFT code, r²SCAN DFPT Γ-point phonons, permittivity and Born charges with their ground state (48 atoms, 24 k-points, further k-points of its own for the field's response): 4.9 min on 16 vCPUs (AMD EPYC).", "pydefect, finite-size charge corrections, 12 runs: 2 to 3 s each on 4 vCPUs, summing to 29 s.", "Our DFT code, r²SCAN single point, 4 runs (96 atoms, 1 k-point): from 87 s (spin-polarised, charged cell) to 5.6 min (spin-polarised) on 4 vCPUs (Intel Xeon), summing to 11 min.", "Its runs, timed or not, include those on the perfect crystal, and any on an element, but not those behind its hull of competing phases."]}}